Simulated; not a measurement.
{"step": "AlH(CH3)2* → Al(CH3)2* + H*", "covered_by": "dmap*, 4 in the cell, or 2.2 a nm²", "abbreviations": {"dmap": "1-dimethylamino-2-propoxide, C5H12NO"}, "face": "θ-CuAl₂(001)", "about": "Part of a network of reactions for the thermal atomic layer deposition of CuAl2 on itself. The slab was cut from the crystal at rev-vdW-DF2's lattice (a = 6.044, c = 4.870 Å), and is 7.1 Å thick, with its lowest 55% of atoms held and Al outermost. In rev-vdW-DF2 it had the lowest surface energy of 29 endings of 9 low-index faces that aren't polar, each in its smallest cell, at chemical potentials midway between those of the film's equilibria with its two neighbouring solids. In rev-vdW-DF2's tests of this slab with Cl, CO and an adatom, a finer k-mesh than the energies' moved an energy of adsorption by up to 0.07 eV (5.8%), a wider cell (where the site was the same) by 0.02 eV (1.8%), and more held layers by 0.10 eV (8.0%), where the percentages are of those energies' mean size. The film is taken to be this form of the crystal, though it may grow in another, or be amorphous.", "method": "Plane-wave PAW DFT in our DFT code. rev-vdW-DF2 made the structures and vibrations, from starts that learned potentials proposed, and r²SCAN+rVV10, optB88-vdW and RPBE are single points on those structures. optB88-vdW is close kin to rev-vdW-DF2, so their agreement shows little. RPBE has no dispersion, so it binds large fragments too weakly, to the slab and to each other. A star marks what is adsorbed. Energies are electronic, with no zero-point energy unless they say so. PET-MAD ran with D3 dispersion. The slab is Al80Cu30, with its lowest 60 atoms held, in a cell of 1.83 nm² by 27.5 Å, with a dipole correction. Its k-mesh is 2×2 shifted for structures and 3×3 for energies, which are extrapolated from a Gaussian smearing of 0.2 eV. Each energy had a search for lower electronic states. rev-vdW-DF2's also tested for a magnet, and the other methods have spin only where it found one. In a bond or a structure the slab's atoms are marked (s) and the layer's (l), and z is from the slab's highest atom under the layer alone. Atoms count as bonded within 1.22 times the sum of their covalent radii plus 0.1 Å, and hollows of different stacking aren't told apart. Wavenumbers are with the slab held still, so by the reduced mass the stretch of a bond to one of its atoms is too low, by up to about half where that atom is much the lighter. The layer is held still too, so the stretch of a heavy atom's bond to one of its light atoms can be several times too low. The layer's copies are spectators, and whatever the equation names is added to them. Every structure has that same count, which stay whole on the slab but are arranged anew, and its energy is taken against the layer alone, as its own search arranged it, which needn't be the lowest way. What is added can squeeze the spectators into the rest of a small cell, which can cost more than on a wide face at this coverage. Only a metal atom that is added, bare or in a complex, may bond to spectators, and not if one of its ligands is their like. Any other bond to one counts as another species, and so as another step. Whether such a layer would form, or last at a process's temperature, isn't tested here. Each reactant and product is at its lowest found, in a cell of its own with the whole layer. But AlH(CH3)2* was sought by landing the free molecule, so a lower form may lie behind a barrier. A path may pass through such a form, and the values still count from the given one.", "the_layer_alone_in_rev-vdW-DF2": {"copies_by_their_bonds": {"N to 1 Al; O to 2 Al": 2, "O to 2 Al": 1, "N to 1 Al; O to 1 Al": 1}, "it_rebuilds_the_face": "It moves atoms of the slab by up to about 0.8 Å."}, "search": "The learned potential PET-MAD began 18 scans and 40 guesses with the bonds half made, tried tops in 80 further arrangements of the spectators, and refined the lowest. DFT tried 2 of its lowest paths, and a lower one may exist. Moves between sites, of the spectators too, are taken to be faster than the step.", "known_errors": ["Against 15 barriers of small molecules on Ru, Rh, Ir and NiAl, derived from measurements (three are those of functionals that match molecular beams, one of them RPBE), the mean absolute error was 0.41 eV (46% of the mean size) in rev-vdW-DF2, 0.50 (55%) in r²SCAN+rVV10, 0.35 (39%) in optB88-vdW and 0.16 (18%) in RPBE. On average rev-vdW-DF2 put the 7 from the gas 0.56 eV (77%) too low, the 5 splittings on the surface 0.29 eV (31%) too low and the 3 recombinations 0.28 eV (22%) too high. In rev-vdW-DF2, 29 differences between them of over 0.2 eV (0.87 on average) were 58% off, and 86% had the right sign. So rev-vdW-DF2 missed our pass mark (0.2 eV and 25%, with differences under 50% off and 85% right in sign). RPBE met it. Trends between faces are barely tested. No measured case had a halogen, a precursor or a large ligand, or was on Mo or a silicide.", "In all 26 whole reactions that were checked against tabulated enthalpies (of metal halides, carbonyls and RuO₄), all four methods put the way from the gaseous precursor to the film too far uphill, by a mean 1.6 to 1.9 eV a molecule (47% to 57% of the mean size). Their spread doesn't show this error, and how it's shared among the steps is unknown.", "That check is of clean faces. Among spectators only two values were checked, water's binding among O on Ru and CO's barrier to burning among O on Rh (with 0.44 of a layer, against the measured 0.5), and the mean absolute error was 0.18 eV (20% of the mean size) in rev-vdW-DF2, 0.33 (37%) in r²SCAN+rVV10, 0.18 (21%) in optB88-vdW and 0.27 (30%) in RPBE. These are too few for a pass.", "A lower arrangement may exist. A fragment that is no step's reactant has seldom had such a start.", "Of 161 random states and tops on covered faces, a search twice as long from another seed found one lower by over 0.1 eV for 29 (18%), by 1.12 eV at most, and only a higher one for 25. It found one for 1 of the 2 that had none.", "In 14 random cases with no spin in the narrower cells, VASP's r²SCAN+rVV10 gave the saddles' heights over their two ends within 0.008 eV of this program's on average (1.0% of their mean size), and 0.04 eV at worst."], "outcome": "The top is a saddle that was converged on DFT's forces, with a negative curvature along its mode. DFT relaxations from its two sides gave the structures before and after it. Those could stop at 0.05 eV/Å, so either may be a shelf and no true minimum.", "top_above_the_reactants_eV": {"covered": {"rev-vdW-DF2": 0.53, "r²SCAN+rVV10": 0.56, "optB88-vdW": 0.57, "RPBE": 0.48, "range": "0.09 eV, 17% of their mean size (0.04 eV without RPBE)"}, "clean": {"rev-vdW-DF2": 0.45, "r²SCAN+rVV10": 0.61, "optB88-vdW": 0.43, "RPBE": 0.4}}, "top_above_the_free_molecule_eV": {"covered": {"rev-vdW-DF2": -0.83, "r²SCAN+rVV10": -0.92, "optB88-vdW": -0.94, "RPBE": -0.01, "range": "0.93 eV, 138% of their mean size (0.11 eV without RPBE)", "signs": "too near zero to tell"}, "clean": {"rev-vdW-DF2": -1.08, "r²SCAN+rVV10": -1.1, "optB88-vdW": -1.13, "RPBE": -0.57}}, "top_above_the_products_eV": {"covered": {"rev-vdW-DF2": 0.39, "r²SCAN+rVV10": 0.39, "optB88-vdW": 0.47, "RPBE": -0.11, "range": "0.58 eV, 171% of their mean size (0.08 eV without RPBE)"}, "clean": {"rev-vdW-DF2": 0.02, "r²SCAN+rVV10": 0.18, "optB88-vdW": -0.04, "RPBE": -0.1}}, "reaction_energy_eV": {"covered": {"rev-vdW-DF2": 0.13, "r²SCAN+rVV10": 0.17, "optB88-vdW": 0.1, "RPBE": 0.59, "range": "0.49 eV, 198% of their mean size (0.07 eV without RPBE)", "signs": "agree"}, "clean": {"rev-vdW-DF2": 0.43, "r²SCAN+rVV10": 0.43, "optB88-vdW": 0.48, "RPBE": 0.51}}, "rise_of_the_top_from_the_clean_face_eV": {"rev-vdW-DF2": 0.25, "r²SCAN+rVV10": 0.18, "optB88-vdW": 0.19, "RPBE": 0.55, "range": "0.37 eV, 126% of their mean size (0.07 eV without RPBE)", "signs": "agree"}, "entrance": "PET-MAD pressed the molecule through the layer onto the slab and lifted it off in several ways, and DFT relaxed only the highest point of the lowest one or two, with the height of its centre held and springs that keep its bonds from stretching far, which can raise it. A point whose layer then moved by over 0.8 Å is passed over, so the easiest way in may be lower. It lay 6.9 Å from the slab, and at -0.07 eV against the free molecule in rev-vdW-DF2. So no clear barrier over the gas was seen, but the potential may hide one further in. The layer moved by up to 0.6 Å in that relaxation, so a point further in may lie higher.", "rates": {"about": "By transition-state theory, at kT/h over the highest in free energy of the top and the two sides, with no tunnelling, diffusion or count of equivalent paths. Where two fragments meet, a constant is per site, and is to be multiplied by both coverages. The adsorbate's atoms vibrate harmonically on a rigid slab, with imaginary modes and those under 50 cm⁻¹ raised to that, which understates the entropy of what is loosely bound. They leave out the layer's own vibrations and the entropy of its arrangements.", "°C": [200, 300, 400], "forward": {"rev-vdW-DF2_zero_point_change_to_the_top_eV": -0.08, "rev-vdW-DF2_prefactor_over_the_top_at_300_°C_per_s": "9.6e+12", "log10_rate_constant_per_s": {"rev-vdW-DF2": [8.2, 9.1, 9.7], "r²SCAN+rVV10": [7.8, 8.8, 9.4], "optB88-vdW": [7.7, 8.7, 9.4], "RPBE": [6.8, 8.0, 8.8], "range": [1.4, 1.1, 0.9], "range_without_RPBE": [0.5, 0.4, 0.3]}}, "backward": {"rev-vdW-DF2_zero_point_change_to_the_top_eV": -0.05, "rev-vdW-DF2_prefactor_over_the_top_at_300_°C_per_s": "1.4e+13", "log10_rate_constant_per_s": {"rev-vdW-DF2": [9.5, 10.2, 10.7], "r²SCAN+rVV10": [9.5, 10.1, 10.6], "optB88-vdW": [8.7, 9.5, 10.1], "RPBE": [13.0, 13.1, 13.1], "range": [4.3, 3.6, 3.0], "range_without_RPBE": [0.8, 0.7, 0.6]}}, "from_the_gas": {"about": "Of an ideal gas that is trapped at every collision, and then either leaves or takes this step, on 15 sites a nm². It assumes a free way to where the path begins, which may be a ready hole in the layer, so the real chance may be orders of magnitude lower.", "collisions_per_site_and_s_at_10_Pa": [11000.0, 9600.0, 8900.0], "log10_chance_per_collision_if_the_way_in_is_free": {"rev-vdW-DF2": [0.0, 0.0, -0.1], "r²SCAN+rVV10": [0.0, 0.0, 0.0], "optB88-vdW": [0.0, 0.0, 0.0], "RPBE": [-7.6, -7.2, -6.8], "range": [7.6, 7.2, 6.8], "range_without_RPBE": [0.0, 0.0, 0.1]}}}, "in_rev-vdW-DF2": {"apart": {"AlH(CH3)2*": "Al to 1 Al; H to 1 Al; Al to a spectator's O", "Al(CH3)2*": "Al to 2 Al", "H*": "H to 1 Al"}, "along_the_path": {"before": {"eV_against_the_top_on_the_structures_mesh": -0.32, "parting_Al1–H10_Å": 1.74, "bonded": "Al to 3 Al; H to 1 Al"}, "top": {"eV_against_the_top_on_the_structures_mesh": 0.0, "parting_Al1–H10_Å": 2.3, "bonded": "Al to 3 Al; C to 1 Al; H to 1 Al"}, "after": {"eV_against_the_top_on_the_structures_mesh": -0.09, "parting_Al1–H10_Å": 3.19, "bonded": "Al to 3 Al; C to 1 Al; H to 1 Al"}}, "at_the_top": {"bonds_to_the_slab_Å": {"Al1–Al(s)": [2.64, 2.69, 2.84], "C2–Al(s)": [2.41], "H10–Al(s)": [1.69]}, "own_bonds_Å": {"Al1–C2": 2.07, "Al1–C6": 2.0}, "bader_charge_e": -1.06, "bader_charges_e": {"Al1": 1.27, "C2": -0.86, "C6": -0.67}, "work_function_eV": {"the_layer_alone": 2.15, "with_it": 2.71}, "wavenumbers_cm-1": "130i 83 106 126 145 149 192 197 264 420 480 548 560 593 605 625 677 1154 1176 1369 1376 1401 1405 1438 2857 2921 2923 2987 2988 3021", "to_the_nearest_spectators_Å": ["H3–H(l) 2.39", "H4–H(l) 2.59", "Al1–H(l) 2.59"], "structure_Å": "Al1 0.00 0.00 1.77; C2 0.34 2.02 2.10; H3 -0.52 2.21 2.76; H4 1.25 1.89 2.71; H5 0.50 2.96 1.55; C6 -0.33 -0.62 3.65; H7 -1.41 -0.58 3.88; H8 0.18 0.09 4.32; H9 0.04 -1.62 3.89; H10 -2.21 0.57 1.49; Al(s) -0.66 -1.04 -0.61; Al(s) 2.09 -0.74 0.00; Al(s) 0.18 1.65 -0.28; Al(s) -2.85 0.83 -0.05; H(l) -1.37 3.03 4.84; H(l) 3.46 3.05 2.00; H(l) -0.86 -2.44 1.90"}}, "notes": ["AlH(CH3)2* is bound differently on the clean face (Al to 3 Al; H to 1 Al), so the two faces' values are of unlike states.", "Some of the clean face's values are from a cell of another width.", "Where a top lies below the reactants or the products, the barrier is only the rise to the higher of those."], "notes_on_the_results": {"doubts": ["Al(CH3)2*, with the layer, moves an atom of the slab by about 0.81 Å, so it doesn't simply lie on the face as that was cut.", "H*, with the layer, moves an atom of the slab by about 0.82 Å, so it doesn't simply lie on the face as that was cut.", "The top, with the layer, moves an atom of the slab by about 0.82 Å, so it doesn't simply lie on the face as that was cut."]}, "run_times": ["a search for a fragment's layers with the learned potential PET-MAD (300 atoms): 11,188 s on 16 vCPUs (AMD EPYC).", "anneals by molecular dynamics, and relaxations with a learned potential, and not DFT (186 atoms): 157 s on one shared H100.", "relaxations with a learned potential, and not DFT (186 atoms): 2 s on one shared H100.", "rev-vdW-DF2 relaxation of a slab in our DFT code, 4 runs (186 atoms): 207 to 376 s each on 16 vCPUs (AMD EPYC).", "rev-vdW-DF2 single point on a slab in our DFT code, with a search for lower electronic states, 3 runs (186 to 196 atoms): 115 to 317 s each on 16 vCPUs (AMD EPYC, Intel Xeon).", "a search for a fragment's poses with the learned potential PET-MAD (120 atoms): 1,030 s on 16 vCPUs (AMD EPYC).", "a search for a step's saddles with the learned potential PET-MAD, 2 runs (120 to 196 atoms): 3,879 to 3,913 s each on 16 vCPUs (AMD EPYC, Intel Xeon).", "a search for a fragment's poses among spectators with the learned potential PET-MAD (196 atoms): 4,765 s on 16 vCPUs (Intel Xeon).", "rev-vdW-DF2 search for a saddle and its ends in our DFT code, with the learned potential PET-MAD choosing the steps (196 atoms): 1,389 s on 16 vCPUs (AMD EPYC).", "r²SCAN+rVV10 single point on a slab in our DFT code, with a search for lower electronic states, 2 runs (186 to 196 atoms): 252 to 427 s each on 16 vCPUs (AMD EPYC).", "optB88-vdW single point on a slab in our DFT code, with a search for lower electronic states, 2 runs (186 to 196 atoms): 106 to 133 s each on 16 vCPUs (AMD EPYC, Intel Xeon).", "RPBE single point on a slab in our DFT code, with a search for lower electronic states, 2 runs (186 to 196 atoms): 84 to 281 s each on 16 vCPUs (AMD EPYC, Intel Xeon).", "rev-vdW-DF2 force constants of an adsorbate by finite differences in our DFT code, 2 runs (196 atoms): 986 to 2,449 s each on 16 vCPUs (AMD EPYC, Intel Xeon)."]}